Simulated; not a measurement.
{"formula": "HgCd2Te2Se", "space_group": "Cmc2_1", "property": "surface energy and band edges", "of": {"face": "(1 0 0)", "termination": "Te, with Cd at 0.10 Å beneath it as cut"}, "method": {"name": "r²SCAN+rVV10 on a slab, with HSE06 for the band edges that are marked so", "program": "dft", "known_error": "In our tests on ten faces, ionisation energies were on average 0.4 eV off in HSE06 and 0.8 in r²SCAN, and up to 1.1 and 1.7 too low (MgO), and seven faces' affinities 0.3 and 0.4 eV off on average, and up to 0.9 and 1.2; the surface energy is untested."}, "notes": ["The cut breaks 6.9 Cd–Te (2.82 Å) bonds per nm², for the two new faces together.", "The slab is bare and stoichiometric. A learned potential (PET-OMat) chose its cut and starting positions, from which r²SCAN+rVV10 relaxed it, with its middle held. A reconstruction may have been missed.", "The remaining notes are on the crystal's structure and ground state.", "Without spin–orbit coupling, a narrow gap in r²SCAN+rVV10 of a compound of Sb, Te, Hg or Tl can be too wide as well as too narrow.", "With spin–orbit coupling a gap in r²SCAN+rVV10 is usually too narrow, so it needn't be nearer the real one than the gap without."], "structure": {"cell": {"a": 13.528, "b": 7.801, "c": 7.404}, "sites": [["Hg", "4a", 0, 0.1631, 0], ["Cd", "8b", 0.158, 0.3232, 0.4751], ["Te", "8b", 0.1656, 0.3336, 0.8561], ["Se", "4a", 0, 0.1575, 0.361]], "relaxed_in": "r²SCAN+rVV10", "starting_structure": "a calculated one from the Alexandria database", "slab": {"atoms": 36, "thickness_A": 20.3, "surface_cell": {"a": 7.4, "b": 7.8, "gamma": 90.0}}}, "values": {"surface_energy_J_per_m2": 0.34, "ionisation_energy_eV": 5.36, "electron_affinity_eV": 4.77, "ionisation_energy_hse06_eV": 5.59, "electron_affinity_hse06_eV": 4.59, "gap_at_face_eV": 0.59, "tensile_surface_stress_averaged_over_directions_N_per_m": 0.6, "outer_atoms_move_out_from_slab_middle_A": {"Te": 0.24}}, "ground_state": {"method": "r²SCAN+rVV10", "program": "dft", "energy_above_hull_meV_per_atom": 35, "magnetic_order": "none"}, "notes_on_the_results": {"notes": ["The values leave out spin–orbit coupling, which takes the crystal's gap from 0.59 to 0.40 eV, and can move both band edges.", "Another cut of this face gives 0.31 J/m², as the mean of its two sides."]}, "run_times": {"this_property": ["The learned potential PET-OMat, first guess at the structure, which DFT may not use (12 atoms): 9 s on 4 vCPUs (AMD EPYC).", "The learned potential PET-OMat, screening and relaxations of candidate slabs, 3 runs (at most 128 atoms): from 51 s (1 face) to 4.1 min (12 faces) on 16 vCPUs (AMD EPYC), summing to 5.9 min.", "r²SCAN+rVV10 relaxation in a fixed cell, 8 runs (cell with vacuum): from 23 s (24 atoms, 9 k-points, 4 steps) to 86 s (60 atoms, 6 k-points, 7 steps) on 16 vCPUs, summing to 6.3 min.", "r²SCAN+rVV10 single point, 12 runs (cell with vacuum): from 16 s (24 atoms, 9 k-points) to 80 s (60 atoms, 12 k-points) on 16 vCPUs (AMD EPYC), summing to 7.3 min.", "r²SCAN+rVV10 single point, 4 runs: from 35 s (24 atoms, 9 k-points, cell with vacuum) to 71 s (12 atoms, 80 k-points) on 4 vCPUs, summing to 3.8 min.", "r²SCAN+rVV10 single point with band energies, 4 runs (cell with vacuum): from 77 s (36 atoms, 16 k-points, bands at 16 k-points) to 3.5 min (60 atoms, 12 k-points, bands at 14 k-points) on 16 vCPUs (AMD EPYC), summing to 7.5 min.", "r²SCAN+rVV10 single point with band energies, 2 runs (12 atoms, bands at 1 k-point): 30 s (36 k-points) and 42 s (60 k-points) on 4 vCPUs (Intel Xeon).", "HSE06 single point (12 atoms, 36 k-points): 22 s on 16 vCPUs (AMD EPYC).", "HSE06 single point, 4 runs (cell with vacuum): from 1.7 min (24 atoms, 9 k-points) to 5.3 min (36 atoms, 6 k-points) on 16 vCPUs (AMD EPYC), summing to 11 min.", "Together these used 11 vCPU-hours.", "These runs were for 4 cuts of its faces together."]}}